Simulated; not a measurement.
{"property": "hyperfine couplings of a paramagnetic defect, as ESR and ENDOR would see them", "host": "Hf₀.₅Zr₀.₅O₂ in hafnia's polar orthorhombic form, with Hf and Zr in alternate (001) planes", "formula": "HfZrO4", "defect": "C on a site of O next to Si on a site of Hf", "symbol": "C_O–Si_Hf", "charge": -1, "spin_S": "1/2", "lies_on": "site 4 of O's 4 kinds (2 Hf and 2 Zr at a mean 2.19 Å in the crystal)", "method": "Every coupling is calculated by DFT, and not measured, in the plane-wave PAW program VASP 6.6.1 (a patched build), with the tensors as in Szász, Hornos, Marsman and Gali (Phys. Rev. B 88, 075202). Each is under its method's name: the screened hybrid HSE06; DD-PBE0, an unscreened hybrid with a share of 1/ε∞ = 0.205 of exact exchange (with ε∞ from r²SCAN in our DFT code); the meta-GGA r²SCAN; or the GGA PBEsol. With less exact exchange a trapped carrier tends to spread further. The cell has 144 sites, on r²SCAN's lattice from our DFT code, with the Γ point alone, a cutoff of 400 eV and the PAW files C, Hf_sv, O, Si_GW and Zr_sv_GW. The starting structure and the spin came from an earlier search over sites, shapes and spins, in r²SCAN and HSE06 in our DFT code. HSE06 relaxed it at that spin, aiming at forces under 0.05 eV/Å. Each method was then made self-consistent at that one structure and spin, from HSE06's orbitals. The contact term includes VASP's perturbative term for the core's polarisation at C and O, which VASP finds with a GGA's potential in every method. It leaves out the frozen core's polarisation at Hf, Si and Zr. No quadrupole coupling is given for Hf, as the field gradient there depends too much on the PAW file or on spin–orbit coupling. The calculation is scalar-relativistic, with no spin–orbit coupling, and so has no g shift and no orbital term. It has no vibrations either. Nuclear spins, moments and abundances are from EasySpin's table, after Stone (IAEA INDC(NDS)-0658 and 0650).", "lab_check": "For nuclei other than transition-metal guests' own, the method passed its check against 73 measured couplings of 45 centres: HSE06's median error in a coupling's size was 7%, with 65 within 30%. DD-PBE0's was 7%, r²SCAN's 10% and PBEsol's 19%. HSE06's median error in 16 measured quadrupole couplings' sizes was 8%, and 58 of 71 centres had the point group of their source's model. Signs weren't checked, and many of the measured values were read from abstracts or from others' tables. Another 8 measured centres have no finished calculation.", "known_error": "In tests in HSE06 on a few centres, the largest coupling of the atom with the most spin changed by up to 7% in a cell twice as large (5 centres, in SiC, AlN, Si₃N₄ and HfO₂), by up to 3% with a higher cutoff and finer grids (9 centres), and by under 1% when relaxed further (10). In the first two of those tests, weaker couplings changed by up to 11% and 6%. All of those were at the Γ point. For five more centres in smaller cells of InGaZnO₄, In₂O₃ and ZnO, three of them at a mean-value point, the higher cutoff and finer grids changed none by over 4%. In narrower gaps the spin reaches further, and the errors are larger: for Se⁺ in Si, in PBEsol, 512 sites on a mesh changed the nearest Si's coupling by about 20%, and a weaker one by over a factor of two. Each PAW file was tested on a few small radicals or free ions, against all-electron X2C in PySCF in the same functional, with the coupling's operator by our own code. Each isotope below has VASP's error in a for the worst test with s-like spin, and for the worst with pure p or d spin, whose a comes from polarisation alone, where there was such a test. Those errors are percentages of the all-electron HSE06 value, and a positive one lies on the side away from zero. With p or d spin, much of r²SCAN's and PBEsol's difference from HSE06 in a is this error in the core's treatment, so b and the atoms' spins compare the functionals more fairly. The field gradients weren't tested in that way. Quadrupole couplings of B, Zn, Ga, Ge and In may be somewhat off. Searching 61 defects again, with three times the random moves, found a lower state at 7 of their 183 stable charges (4%).", "definitions": "Couplings are for H = S·A·I, with the state's whole spin S, and include the sign of the isotope's magnetic moment. The isotropic part a is the contact term. The axial part b is half of the dipolar principal value of largest size, so an axial tensor has a + 2b along its axis and a − b across it. At g = 2, 28.0 MHz splits a line by 1 mT. Vzz is the electric field gradient's principal value of largest size, and η is |Vxx − Vyy|/|Vzz|. In the methods other than HSE06, b and Vzz are from the principal values whose axes lie nearest to HSE06's. An atom's spin is the net spin, in electrons, of all the space that is nearer to it than to any other atom, so a vacancy's is shared among its neighbours. The parts by angular momentum are those within its PAW sphere, which misses much of a diffuse orbital and can take in some of a neighbour's. Places are in Å from the defect's middle. They and the axes are in the Cartesian frame of the primitive cell below. A small v is a vacancy.", "notes": ["In the search this charge was never the lowest, at any Fermi level in the gap, so it would be seen only out of equilibrium, as after light or irradiation.", "A list of an atom's neighbours stops at twelve, so more can lie within its range of lengths.", "A small a of Zr is rough, and wasn't used in finding the point group. The couplings were calculated with VASP's fine grid doubled. "], "structure_in_HSE06": {"in_words": "One Si lies 0.64 Å from a 7-fold site of Hf, with 3 O at 1.67 to 1.74 Å and 1 C at 1.87 Å. One C lies 0.44 Å from a 4-fold site of O, with 1 Si at 1.87 Å, 2 Zr at 2.33 to 2.44 Å, 1 Hf at 2.35 Å and 8 O at 2.48 to 2.93 Å. Those two atoms are 1.87 Å apart.", "atoms_as_element_x_y_z_spin": ["Si 0.59 0.65 -0.33 0.00", "C -0.59 -0.65 0.33 0.71", "O -0.27 1.79 -1.19 0.00", "O 1.10 1.19 1.18 0.03", "O 2.09 0.97 -1.15 0.00", "Zr 0.31 -2.21 1.79 0.05", "Hf -2.02 -2.25 -0.63 0.04", "Zr -2.36 0.12 1.82 0.01", "O -1.15 -1.07 -2.05 0.07", "O 1.99 -1.32 0.74 0.01", "O -0.98 -0.88 3.08 0.03", "O -1.50 -3.22 1.17 0.00", "O -1.58 1.93 1.26 0.00", "O -3.43 -1.28 0.61 0.01", "O 1.79 -1.49 -2.00 0.00"]}, "spin_on_all_atoms_by_element": {"HSE06": {"C": 0.7, "Hf": 0.04, "O": 0.18, "Si": 0.0, "Zr": 0.07}, "DD-PBE0": {"C": 0.7, "Hf": 0.04, "O": 0.18, "Si": 0.0, "Zr": 0.07}, "r²SCAN": {"C": 0.7, "Hf": 0.04, "O": 0.19, "Si": 0.0, "Zr": 0.07}, "PBEsol": {"C": 0.65, "Hf": 0.04, "O": 0.22, "Si": 0.0, "Zr": 0.09}}, "isotopes": {"¹³C": {"I": "1/2", "γ/2π_MHz/T": 10.708, "natural_abundance_percent": 1.07, "tests_on_radicals": {"with s-like spin": {"all_electron_a_in_HSE06_MHz": 288, "VASP's_error_percent": {"HSE06": 1, "r²SCAN": 9, "PBEsol": 5}}, "with pure p spin": {"all_electron_a_in_HSE06_MHz": 83.2, "VASP's_error_percent": {"HSE06": 5, "r²SCAN": 40, "PBEsol": 19}}, "VASP's_error_in_b_in_HSE06_percent": 3}}, "²⁹Si": {"I": "1/2", "γ/2π_MHz/T": -8.465, "natural_abundance_percent": 4.6832, "tests_on_radicals": {"with s-like spin": {"all_electron_a_in_HSE06_MHz": -416, "VASP's_error_percent": {"HSE06": 1, "r²SCAN": -5, "PBEsol": 2}}, "with pure p spin": {"all_electron_a_in_HSE06_MHz": -145, "VASP's_error_percent": {"HSE06": 3, "r²SCAN": -15, "PBEsol": 8}}, "VASP's_error_in_b_in_HSE06_percent": -1}}, "¹⁷⁷Hf": {"I": "7/2", "γ/2π_MHz/T": 1.728, "Q_barn": 3.37, "natural_abundance_percent": 18.6, "tests_on_radicals": {"with pure d spin": "none", "with s-like spin": {"all_electron_a_in_HSE06_MHz": 511, "VASP's_error_percent": {"HSE06": 10, "r²SCAN": 10, "PBEsol": 12}}, "VASP's_error_in_b_in_HSE06_percent": -7}}, "¹⁷O": {"I": "5/2", "γ/2π_MHz/T": -5.774, "Q_barn": -0.0256, "natural_abundance_percent": 0.038, "tests_on_radicals": {"with s-like spin": {"all_electron_a_in_HSE06_MHz": -275, "VASP's_error_percent": {"HSE06": 3, "r²SCAN": 15, "PBEsol": 6}}, "with pure p spin": {"all_electron_a_in_HSE06_MHz": -58.8, "VASP's_error_percent": {"HSE06": 5, "r²SCAN": 69, "PBEsol": 19}}, "VASP's_error_in_b_in_HSE06_percent": 2}}, "⁹¹Zr": {"I": "5/2", "γ/2π_MHz/T": -3.975, "Q_barn": -0.176, "natural_abundance_percent": 11.22, "tests_on_radicals": {"with pure d spin": {"all_electron_a_in_HSE06_MHz": 241, "VASP's_error_percent": {"HSE06": 16, "r²SCAN": 58}}, "with s-like spin": {"all_electron_a_in_HSE06_MHz": -255, "VASP's_error_percent": {"HSE06": -12, "r²SCAN": -9, "PBEsol": -10}}, "VASP's_error_in_b_in_HSE06_percent": 0}}}, "about_the_shells": "No symmetry was imposed on the runs. The approximate point group has those of the crystal's operations that keep the nearby atoms within 0.07 Å (0.2 Å in a flexible network, if its bonds match), and the main spins and their couplings within 15%, in HSE06 or on a mesh if one was run. Spins and tensors are averaged over it, since the supercell and its k-point often have less symmetry than the defect. Where they split like nuclei by more than that, the group found is too low. A shell is the nuclei of one element that lie about as far from the defect's middle and whose principal values match within about 5% of the largest, by symmetry or by chance. Its values are their mean, and its place, neighbours and axis are those of one of them. Only the defect's own atoms, those with the most spin and the most strongly coupled are given, and none that lies nearly as close to the defect's image in the next cell. The values are for one frozen structure, whose spin can be gathered on fewer atoms than ESR finds. A real centre that hops or tunnels between like distortions shows their average, and one on another of the host's sites may differ.", "approximate_point_group": "C1", "shells": [{"nucleus": "¹³C", "count": 1, "role": "the defect's own and the one with the most spin in HSE06", "place_Å": "-0.59 -0.65 0.33", "neighbours": "1 Si at 1.87 Å, 2 Zr at 2.33 to 2.44 Å and 1 Hf at 2.35 Å", "spin_on_each_atom": {"HSE06": 0.705, "DD-PBE0": 0.698, "r²SCAN": 0.699, "PBEsol": 0.645}, "spin_in_its_sphere_in_HSE06": {"s": 0.02, "p": 0.346}, "isotropic_a_MHz": {"HSE06": 57.4, "DD-PBE0": 55.0, "r²SCAN": 114, "PBEsol": 52.8}, "core's_part_of_a_in_HSE06_MHz": -70.4, "axial_b_MHz": {"HSE06": 60.1, "DD-PBE0": 59.8, "r²SCAN": 61.5, "PBEsol": 54.5}, "principal_values_in_HSE06_MHz": [178, -4.05, -1.46], "axis_of_b_in_HSE06": "0.44 0.21 0.87"}, {"nucleus": "²⁹Si", "count": 1, "role": "the defect's own", "place_Å": "0.59 0.65 -0.33", "from_the_nearest_atom_with_the_most_spin_Å": 1.87, "neighbours": "3 O at 1.67 to 1.74 Å and 1 C at 1.87 Å", "spin_on_each_atom": {"HSE06": 0.001, "DD-PBE0": 0.001, "r²SCAN": -0.001, "PBEsol": 0.001}, "spin_in_its_sphere_in_HSE06": {"s": -0.005, "p": -0.005, "d": 0.004}, "isotropic_a_MHz": {"HSE06": 44.0, "DD-PBE0": 42.6, "r²SCAN": 42.7, "PBEsol": 40.2}, "axial_b_MHz": {"HSE06": 1.04, "DD-PBE0": 1.02, "r²SCAN": 1.01, "PBEsol": 1.01}, "principal_values_in_HSE06_MHz": [46.0, 43.9, 42.0]}, {"nucleus": "¹⁷⁷Hf", "count": 1, "place_Å": "-2.02 -2.25 -0.63", "from_the_nearest_atom_with_the_most_spin_Å": 2.35, "neighbours": "6 O at 2.04 to 2.36 Å and 1 C at 2.35 Å", "spin_on_each_atom": {"HSE06": 0.04, "DD-PBE0": 0.04, "r²SCAN": 0.038, "PBEsol": 0.037}, "spin_in_its_sphere_in_HSE06": {"s": 0.002, "p": 0.005, "d": 0.024}, "isotropic_a_MHz": {"HSE06": 68.0, "DD-PBE0": 66.3, "r²SCAN": 63.3, "PBEsol": 55.0}, "axial_b_MHz": {"HSE06": 9.49, "DD-PBE0": 9.5, "r²SCAN": 9.26, "PBEsol": 9.07}, "principal_values_in_HSE06_MHz": [87.0, 58.9, 58.1], "axis_of_b_in_HSE06": "0.57 0.70 0.42"}, {"nucleus": "¹⁷O", "count": 1, "place_Å": "-1.15 -1.07 -2.05", "from_the_nearest_atom_with_the_most_spin_Å": 2.48, "neighbours": "2 Zr at 2.03 to 2.12 Å and 1 Hf at 2.04 Å", "spin_on_each_atom": {"HSE06": 0.066, "DD-PBE0": 0.067, "r²SCAN": 0.066, "PBEsol": 0.074}, "spin_in_its_sphere_in_HSE06": {"s": 0.005, "p": 0.047}, "isotropic_a_MHz": {"HSE06": -42.1, "DD-PBE0": -41.2, "r²SCAN": -44.6, "PBEsol": -35.9}, "core's_part_of_a_in_HSE06_MHz": 7.47, "axial_b_MHz": {"HSE06": -9.72, "DD-PBE0": -9.83, "r²SCAN": -9.79, "PBEsol": -10.6}, "principal_values_in_HSE06_MHz": [-61.6, -32.5, -32.3], "axis_of_b_in_HSE06": "0.34 0.32 0.89", "quadrupole_coupling_eQVzz/h_MHz": {"HSE06": -0.83, "DD-PBE0": -0.87, "r²SCAN": -0.95, "PBEsol": -1.13}, "η_in_HSE06": 0.54}, {"nucleus": "⁹¹Zr", "count": 1, "place_Å": "0.31 -2.21 1.79", "from_the_nearest_atom_with_the_most_spin_Å": 2.33, "neighbours": "6 O at 2.04 to 2.28 Å and 1 C at 2.33 Å", "spin_on_each_atom": {"HSE06": 0.054, "DD-PBE0": 0.055, "r²SCAN": 0.054, "PBEsol": 0.06}, "spin_in_its_sphere_in_HSE06": {"s": 0.007, "p": 0.003, "d": 0.032, "f": 0.001}, "isotropic_a_MHz": {"HSE06": -29.0, "DD-PBE0": -28.1, "r²SCAN": -26.7, "PBEsol": -25.4}, "axial_b_MHz": {"HSE06": -6.84, "DD-PBE0": -6.84, "r²SCAN": -6.89, "PBEsol": -6.78}, "principal_values_in_HSE06_MHz": [-42.7, -24.1, -20.2], "axis_of_b_in_HSE06": "-0.29 0.91 -0.28", "quadrupole_coupling_eQVzz/h_MHz": {"HSE06": -16.9, "DD-PBE0": -16.8, "r²SCAN": -18.1, "PBEsol": -16.1}, "η_in_HSE06": 0.86}, {"nucleus": "¹⁷O", "count": 1, "place_Å": "1.10 1.19 1.18", "from_the_nearest_atom_with_the_most_spin_Å": 2.64, "neighbours": "1 Si at 1.68 Å and 2 Zr at 2.07 to 2.27 Å", "spin_on_each_atom": {"HSE06": 0.031, "DD-PBE0": 0.031, "r²SCAN": 0.033, "PBEsol": 0.037}, "spin_in_its_sphere_in_HSE06": {"s": 0.002, "p": 0.022}, "isotropic_a_MHz": {"HSE06": -13.4, "DD-PBE0": -13.1, "r²SCAN": -14.5, "PBEsol": -11.2}, "core's_part_of_a_in_HSE06_MHz": 3.61, "axial_b_MHz": {"HSE06": -4.81, "DD-PBE0": -4.91, "r²SCAN": -5.31, "PBEsol": -5.52}, "principal_values_in_HSE06_MHz": [-23.1, -8.72, -8.54], "axis_of_b_in_HSE06": "0.66 0.75 -0.07", "quadrupole_coupling_eQVzz/h_MHz": {"HSE06": 3.21, "DD-PBE0": 3.15, "r²SCAN": 2.99, "PBEsol": 2.75}, "η_in_HSE06": 0.82}, {"nucleus": "¹⁷O", "count": 1, "place_Å": "-0.98 -0.88 3.08", "from_the_nearest_atom_with_the_most_spin_Å": 2.79, "neighbours": "2 Zr at 2.12 to 2.26 Å and 2 Hf at 2.15 to 2.29 Å", "spin_on_each_atom": {"HSE06": 0.029, "DD-PBE0": 0.029, "r²SCAN": 0.029, "PBEsol": 0.032}, "spin_in_its_sphere_in_HSE06": {"s": 0.001, "p": 0.016}, "isotropic_a_MHz": {"HSE06": -9.29, "DD-PBE0": -8.95, "r²SCAN": -10.9, "PBEsol": -6.93}, "core's_part_of_a_in_HSE06_MHz": 2.73, "axial_b_MHz": {"HSE06": -3.89, "DD-PBE0": -3.93, "r²SCAN": -4.11, "PBEsol": -4.08}, "principal_values_in_HSE06_MHz": [-17.1, -5.49, -5.31], "axis_of_b_in_HSE06": "-0.34 -0.36 0.87", "quadrupole_coupling_eQVzz/h_MHz": {"HSE06": -1.04, "DD-PBE0": -1.04, "r²SCAN": -1.07, "PBEsol": -1.0}, "η_in_HSE06": 0.89}, {"nucleus": "¹⁷O", "count": 1, "place_Å": "-2.96 -3.93 -1.37", "from_the_nearest_atom_with_the_most_spin_Å": 4.39, "neighbours": "2 Hf at 2.07 to 2.12 Å and 1 Zr at 2.14 Å", "spin_on_each_atom": {"HSE06": 0.013, "DD-PBE0": 0.013, "r²SCAN": 0.015, "PBEsol": 0.016}, "spin_in_its_sphere_in_HSE06": {"s": 0.001, "p": 0.011}, "isotropic_a_MHz": {"HSE06": -8.85, "DD-PBE0": -8.71, "r²SCAN": -9.31, "PBEsol": -8.11}, "core's_part_of_a_in_HSE06_MHz": 1.73, "axial_b_MHz": {"HSE06": -2.25, "DD-PBE0": -2.3, "r²SCAN": -2.5, "PBEsol": -2.65}, "principal_values_in_HSE06_MHz": [-13.4, -6.61, -6.58], "axis_of_b_in_HSE06": "0.39 0.89 0.25", "quadrupole_coupling_eQVzz/h_MHz": {"HSE06": 1.71, "DD-PBE0": 1.67, "r²SCAN": 1.59, "PBEsol": 1.49}, "η_in_HSE06": 0.45}], "agreement_between_methods": {"about": "Each is against HSE06. The overlap is 1 − Σ|s − s′|/Σ(|s| + |s′|) over all atoms, and is 1 where their spins are the same. The counts and the mean are over the shells above that have a principal value of 5 MHz or more in HSE06, and the mean is of the changes' sizes, in the principal value whose axis lies nearest to that of HSE06's largest. DD-PBE0 has nearly HSE06's share of exact exchange in this host, so their agreement is little test.", "DD-PBE0": {"overlap_of_the_atoms'_spins": 0.99, "shells_with_the_same_sign_of_a": "8 of 8", "same_strongest_shell": true, "mean_change_in_the_largest_principal_value_percent": 2}, "r²SCAN": {"overlap_of_the_atoms'_spins": 0.99, "shells_with_the_same_sign_of_a": "8 of 8", "same_strongest_shell": true, "mean_change_in_the_largest_principal_value_percent": 10}, "PBEsol": {"overlap_of_the_atoms'_spins": 0.94, "shells_with_the_same_sign_of_a": "8 of 8", "same_strongest_shell": true, "mean_change_in_the_largest_principal_value_percent": 8}}, "host_crystal": {"space_group": "Pc", "primitive_cell_Å": ["0.0000 5.0511 0.0000", "-0.0077 0.0000 5.0781", "5.2654 0.0000 -0.0080"], "supercell_matrix": [[-2, 1, -1], [1, -2, -1], [-1, -2, 1]], "nearest_image_Å": 12.5}, "run_times": ["a rough start in PBEsol or PBEsol+U, an HSE06 relaxation, and the couplings in HSE06 and then in the three other methods, in VASP (144 atoms): 9,499 s on 16 vCPUs (Intel Xeon)."]}